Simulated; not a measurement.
{"formula": "PbHo2S4", "space_group": "Pnma", "property": "Bader charges", "method": {"name": "r²SCAN, with Bader's analysis of the density", "program": "our DFT code", "known_error": "In our tests on ten compounds of lanthanides with 4f in the core, our DFT code's charge on the lanthanide was 0.03 to 0.08 e higher than VASP's, and no other element's differed by more."}, "notes": ["A Bader charge is not an oxidation state: in a salt it's usually smaller, and in an alloy it also counts how the atoms share the space.", "Our own script averages the atoms' charges, and gives any maximum of the density on a bond between two like atoms of a non-metal or metalloid to those atoms.", "The values leave out spin–orbit coupling.", "The remaining notes are on the crystal's structure and ground state.", "Ho is calculated as trivalent, with its 4f electrons held in the core, so their moment and levels are left out. Its PAW file is pslibrary's, regenerated with an added f projector that was set by agreement with VASP.", "The gap in r²SCAN is usually too narrow, but the 4f levels that are left out, above all Pr's and Tb's, can really lie inside a wide gap, and make the real one narrower still.", "With spin–orbit coupling a gap in r²SCAN is usually too narrow, so it needn't be nearer the real one than the gap without.", "The ground state's values with spin–orbit coupling are our DFT code's without it, plus the changes that VASP finds in r²SCAN, since our DFT code can't add it with our PAW files that hold 4f electrons in the core."], "caution": "The crystal's structure or ground state is in some doubt; see the notes after the results.", "structure": {"cell": {"a": 12.013, "b": 3.957, "c": 14.354}, "sites": [["Pb", "4c", 0.2238, 0.25, 0.1627], ["Ho", "4c", 0.0615, 0.25, 0.3911], ["Ho", "4c", 0.0833, 0.25, 0.8991], ["S", "4c", 0.0873, 0.25, 0.5772], ["S", "4c", 0.2937, 0.25, 0.8292], ["S", "4c", 0.3727, 0.25, 0.5268], ["S", "4c", 0.4842, 0.25, 0.2879]], "relaxed_in": "r²SCAN", "starting_structure": "a calculated one from the Materials Project"}, "values": {"mean_charges_e": {"Pb": 1.16, "Ho": 1.98, "S": -1.28}, "mean_basin_volumes_Å3": {"Pb": 24.2, "Ho": 15.3, "S": 29.0}}, "ground_state": {"method": "r²SCAN", "program": "our DFT code", "energy_above_hull_meV_per_atom": 0, "magnetic_order_without_4f_moments": "none"}, "notes_on_the_results": {"notes": ["The remaining notes are on the crystal's structure and ground state.", "The ground state's band edges weren't searched for again with spin–orbit coupling, so its gap with that may be too wide."]}, "run_times": {"this_property": ["Our DFT code, r²SCAN single point with Bader charges (28 atoms, 56 k-points): 25 s on 16 vCPUs (AMD EPYC)."]}}